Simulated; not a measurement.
{"formula": "CaLaSn2", "space_group": "Amm2", "property": "phonon-limited electrical resistivity", "method": {"name": "Harmonic phonons and their coupling to the electrons by linear response in r²SCAN, without spin–orbit coupling, and then the Boltzmann equation, whose result our own script scales to the converged plasma energy", "program": "dft", "known_error": "In our tests it gave 0.35 to 1.6 times the measured resistivities of 37 compounds, and typically 0.85 times."}, "notes": ["The mesh of phonons stands for a supercell 12 Å wide. The electrons' smearing of 0.4 eV, with which the phonons were calculated, can hide a weak charge-density wave. For the sums over the Fermi surface, the phonons and their coupling were interpolated onto a much denser mesh.", "The resistivity that is given without an axis is the inverse of the conductivity's mean over directions, the mean free path is a mean too, and the plasma energy a root mean square.", "In our tests on 20 superconductors, λ in r²SCAN was typically 1.5 times the value inferred from experiment."], "caution": "Some of these results are doubtful; see the notes after them.", "structure": {"cell": {"a": 4.389, "b": 4.831, "c": 11.79}, "sites": [["Ca", "2a", 0, 0, 0], ["La", "2b", 0.5, 0, 0.2705], ["Sn", "2a", 0, 0, 0.7196], ["Sn", "2b", 0.5, 0, 0.5488]], "relaxed_in": "r²SCAN", "starting_structure": "a calculated one from the Alexandria database"}, "values": {"resistivity_300K_microohm_cm": 88, "resistivity_by_axis_300K_microohm_cm": {"a": 45, "b": 220, "c": 140}, "resistivity_rise_300K_percent_per_K": 0.35, "resistivity_77K_microohm_cm": 17, "resistivity_of_8nm_wire_along_best_of_three_axes_300K_microohm_cm": 54, "current_weighted_mean_free_path_300K_nm": 3.7, "drude_lifetime_300K_fs": 9.3, "electronic_thermal_conductivity_by_wiedemann_franz_300K_W_per_m_K": 8.3, "plasma_energy_eV": 2.5, "plasma_energy_by_axis_eV": {"a": 3.5, "b": 1.5, "c": 2.0}, "root_mean_square_fermi_speed_1e6_m_per_s": 0.32, "states_of_both_spins_at_fermi_level_per_eV_per_atom": 0.7, "electron_phonon_coupling_lambda": 0.46, "transport_electron_phonon_coupling": 0.48, "phonon_energy_below_which_half_of_the_transport_coupling_lies_meV": 12, "phonon_energy_below_which_half_of_the_resistivity_at_77K_lies_meV": 11}, "ground_state": {"method": "r²SCAN", "program": "dft", "energy_above_hull_meV_per_atom": 32, "magnetic_order": "none"}, "notes_on_the_results": {"notes": ["The density of states is averaged over much less than 0.1 eV, and a mean over that range differs from it.", "In μΩ cm, the resistivity is 1207 times the transport coupling, λ_tr, over the square of the plasma energy in eV, times 0.98 for how fully 300 K excites the phonons, and times 0.94 for the rest: the current favours the states that scatter least, and the bands change within kT of the Fermi level. The rise with temperature and the value at 77 K are by Ziman's formula, which at 77 K lay 10 to 80% above the full Boltzmann equation in our tests.", "The wire is a square one along a, the best of three directions at right angles, whose walls scatter every electron diffusely. Wires in other directions may differ: in our two tests on cubic metals, they gave up to 7% more in NiAl, and about twice as much in ReO₃.", "The mean free path isn't scaled to the converged plasma energy, and its convergence with the mesh for the Fermi surface wasn't checked. With an eighth of the points on the mesh for the Fermi surface, the resistivity comes out within 1%, and the wire's differs by under 1%. The full mesh's density of states is within 3% of the converged one. The phonons' own mesh wasn't refined. The phonons were calculated directly at none of the wavevectors that would double the primitive cell, so an instability there could be missed."]}, "run_times": {"this_property": ["r²SCAN single point (4 atoms, 80 k-points): 9 s on 4 vCPUs (Intel Xeon).", "r²SCAN relaxation, 2 runs (4 atoms, 2 steps): 11 s (336 k-points) and 43 s (1,760 k-points) on 4 vCPUs (Intel Xeon 6975P-C).", "r²SCAN DFPT electron–phonon coupling with its ground state, Boltzmann resistivity and Eliashberg equations (4 atoms, 405 k-points, 15-point q-mesh, 7,680-point fine k- and q-mesh): 23 min on 60 vCPUs (Intel Xeon).", "Together these used 23 vCPU-hours."]}}